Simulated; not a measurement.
{"formula": "SrMnF6", "space_group": "R-3", "property": "magnetic ordering temperature, exchange couplings and magnons", "method": {"name": "r²SCAN+U (U = 1.7 eV on Mn) fit to collinear orders' energies, with a classical Monte Carlo", "program": "The DFT code and UppASD 6.0.2", "known_error": "On oxides and fluorides with a U it was mostly too low, and came within a quarter of the measured ordering temperature for 7 of 9 in our first test but only 1 of 11 in a second, where it gave 0.1 to 2 times the measured one, and it was far too high for a ferromagnetic iodide."}, "notes": ["These values belong to the calculated collinear order, which may well not be the real one, and another order would have others.", "The couplings are from the energies of collinear orders, with the relaxed crystal held. 18 runs were made, in cells of up to 32 atoms. The k-meshes have 24 to 49 points.", "The remaining notes are on the crystal's structure and ground state.", "In our tests on five chlorides and bromides, the gap in r²SCAN with a U was up to 1.5 eV too narrow. We have tested no fluoride, whose gap may be several eV too narrow.", "r²SCAN+U can choose the wrong magnetic order, or give one to a crystal that really has none."], "caution": "The crystal's structure or ground state is in some doubt; see the notes after the results.", "values": {"curie_temperature_K": null}, "structure": {"cell": {"a": 5.235, "c": 14.668}, "sites": [["Sr", "3a", 0, 0, 0], ["Mn", "3b", 0, 0, 0.5], ["F", "18f", -0.0306, 0.2644, 0.5718]], "relaxed_in": "r²SCAN+U (U = 1.7 eV on Mn)", "starting_structure": "a calculated one, made by putting other elements into a structure from the Materials Project or the Crystallography Open Database and relaxing it with the learned potential PET-OMat"}, "ground_state": {"method": "r²SCAN+U", "program": "dft", "energy_above_hull_meV_per_atom": 30, "magnetic_order": "ferromagnetic", "kind_of_order_is_decided_in_this_method": false}, "notes_on_the_results": {"notes": ["They are fitted to E = −Σ J e·e over pairs of unit vectors, so a positive J favours parallel spins. There are 6 couplings, out to 9.4 Å, which take in those of longer bonds. Of the couplings, 2 are too small to tell from none, and taken as none. The fit misses the energies by 0.00 meV per spin, where those energies span 0.04 meV per spin. The spins are Mn 3.0 μB, by the orders' net moments.", "No coupling reaches 0.01 meV, so its spins are as good as free, and there are no values.", "The remaining notes are on the crystal's structure and ground state.", "The crystal lies 30 meV per atom above another structure of this formula, one built by analogy with a form of SrCrF₆, in space group R-3m.", "The magnetic order is undecided, since the lowest states are too close to rank with confidence.", "The gap depends on the order: in r²SCAN+U and on the same k-points, another state, with opposed spins and no net moment, has a gap that is 0.10 eV wider."]}, "run_times": {"this_property": ["r²SCAN+U single point, 2 runs (16 atoms, 49 k-points, spin-polarised): 10 to 13 s each on 4 vCPUs (AMD EPYC).", "r²SCAN+U single point, 16 runs (spin-polarised): from 9 s (16 atoms, 48 k-points) to 15 s (32 atoms, 24 k-points) on 16 vCPUs (AMD EPYC), summing to 3.3 min.", "Together these used 54 vCPU-minutes."]}}